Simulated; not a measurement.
{"formula": "La4PSe3", "space_group": "I4/mmm", "property": "plasma frequency and Fermi velocity", "method": {"name": "r²SCAN+rVV10", "program": "The DFT code and BoltzTraP2 26.3.1", "known_error": "In our tests on 28 metals, its plasma frequencies missed the measured ones by 13% in the median and were mostly too high, most of all in the magnets Fe and FeSn, at 1.7 and 2.6 times the measured."}, "notes": ["BoltzTraP2 interpolated the bands from 625 irreducible k-points. The sums over the Fermi surface are at 300 K, without spin–orbit coupling. The plasma frequency is Drude's, unscreened. All electrons are taken to have one mean free path λ, which isn't calculated. Correlations that make electrons heavier are left out."], "structure": {"cell": {"a": 6.069, "c": 12.139}, "sites": [["La", "4c", 0, 0.5, 0], ["La", "4e", 0, 0, 0.2412], ["P", "2a", 0, 0, 0], ["Se", "2b", 0, 0, 0.5], ["Se", "4d", 0, 0.5, 0.25]], "relaxed_in": "r²SCAN+rVV10", "starting_structure": "a calculated one, made by putting other elements into a structure from the Materials Project or the Crystallography Open Database and relaxing it with the learned potential PET-OMat"}, "values": {"plasma_frequency_eV": 4.65, "rms_fermi_velocity_1e5_m_per_s": 7.08, "resistivity_times_mean_free_path_1e-16_ohm_m2": 16.6, "lowest_plasma_frequency_eV": 4.06, "highest_plasma_frequency_eV": 4.92, "resistivity_times_mean_free_path_along_best_axis_1e-16_ohm_m2": 15.0, "resistivity_times_mean_free_path_along_worst_axis_1e-16_ohm_m2": 21.1}, "ground_state": {"method": "r²SCAN+rVV10", "program": "dft", "energy_above_hull_meV_per_atom": 11, "magnetic_order": "none"}, "notes_on_the_results": {"notes": ["The plasma frequency is 4.92 eV in the ab plane and 4.06 along c, with a root mean square of 4.65. On their own k-mesh, these sums have 0.46 states per eV and atom at the Fermi level.", "The resistivity times λ is 15.0 × 10⁻¹⁶ Ω m² in the ab plane and 21.1 along c, with a harmonic mean of 16.6.", "The remaining notes are on the crystal's structure and ground state.", "Another structure of this formula, one from OQMD in space group Cmmm, lies 9 meV per atom below the crystal."]}, "run_times": {"this_property": ["r²SCAN+rVV10 single point with band energies (8 atoms, 200 k-points, bands at 46 k-points): 16 s on 4 vCPUs (AMD EPYC).", "r²SCAN+rVV10 single point with band energies, 6 runs (8 atoms, 200 k-points): from 12 s (bands at 100 k-points) to 21 s (bands at 625 k-points) on 16 vCPUs (AMD EPYC), summing to 1.7 min.", "BoltzTraP2, band interpolation and Boltzmann transport, 4 runs (8 atoms, 6 bands): from 9 s (46 irreducible k-points) to 13 s (625 irreducible k-points) on 4 vCPUs (AMD EPYC), summing to 42 s.", "Together these used 31 vCPU-minutes."]}}